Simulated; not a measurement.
{"formula": "CaMn2Bi2", "space_group": "P2_1/m", "property": "electronic permittivity and Born charges", "method": {"name": "HSE06 perturbation theory, with the ions held, on the structure from r²SCAN, in its magnetic order", "program": "dft", "known_error": "In our tests of HSE06 on 15 magnetic insulators, beside four in which it gave no value or didn't finish, the electronic permittivity was typically 6% from the measured one, and no crystal's mean error was much over 10%, except in two compounds of Eu, whose values were 20 and 51% too high."}, "notes": ["The structure's stability wasn't tested in HSE06.", "The remaining notes are on the crystal's structure and ground state.", "Without spin–orbit coupling, the gap in r²SCAN of a compound of Pb, Bi or Po can be far wider than the real one, as it is in PbTe and Bi₂Te₃.", "With spin–orbit coupling a gap in r²SCAN is usually too narrow, so it needn't be nearer the real one than the gap without.", "r²SCAN can choose the wrong magnetic order, or give one to a crystal that really has none."], "caution": "Some of these results are doubtful; see the notes after them.", "values": {"electronic_permittivity": null, "refractive_index": null, "principal_refractive_indices": null, "birefringence": null, "reflectance_below_the_gap": null, "electronic_polarisability_Å3_per_formula_unit": null, "electronic_permittivity_tensor": null, "born_charges_e": null}, "structure": {"cell": {"a": 7.609, "b": 4.389, "c": 7.949, "beta": 93.73}, "sites": [["Ca", "2e", 0.0162, 0.25, 0.2475], ["Mn", "2e", 0.4961, 0.25, 0.1825], ["Mn", "2e", 0.6205, 0.25, 0.579], ["Bi", "2e", 0.2603, 0.25, 0.6115], ["Bi", "2e", 0.7373, 0.25, 0.9193]], "relaxed_in": "r²SCAN", "starting_structure": "a calculated one from the Open Quantum Materials Database"}, "ground_state": {"method": "r²SCAN", "program": "dft", "energy_above_hull_meV_per_atom": 33, "magnetic_order": "antiferromagnetic"}, "notes_on_the_results": {"notes": ["The numbers that follow are only as calculated, and are too unsure to count as results. The response to a field didn't converge with the k-points of our usual mesh, and a run on a finer one gave no result.", "Electronic permittivity ε∞, with the ions held: 14.36 along b, and from 12.56 to 14.48 in the plane of a and c, with a mean of 13.80. Well below the gap and above the vibrations, the mean gives a refractive index of 3.715, and the birefringence is 0.262.", "Born charges in e, as means over directions: Ca +2.54 (principal values +1.91, +2.08 and +3.64), Mn1 +2.25 (principal values +1.50, +2.41 and +2.85), Mn2 +0.90 (principal values +0.51, +0.98 and +1.20), Bi1 −2.87 (principal values −3.46, −3.12 and −2.02), Bi2 −2.82 (principal values −3.41, −2.62 and −2.44).", "Where the gap without exact exchange is narrow or closed, as it is here, HSE06's electronic permittivity can be far off.", "Spin–orbit coupling closes the gap in r²SCAN, so these values, which leave it out, may be far off.", "The remaining notes are on the crystal's structure and ground state.", "The crystal lies 33 meV per atom above another structure of this formula, one from the Materials Project in space group P-3m1."]}, "run_times": {"this_property": ["HSE06 single point (10 atoms, 36 k-points, spin-polarised): 76 s on 16 vCPUs (AMD EPYC).", "HSE06 DFPT permittivity and Born charges with their ground state (10 atoms, 36 k-points, spin-polarised): 40 min on 32 vCPUs (AMD EPYC).", "PBEsol+U single point, 5 runs (10 atoms, spin-polarised): from 13 s (24 k-points, light settings) to 62 s (150 k-points) on 4 vCPUs (AMD EPYC), summing to 2.1 min.", "PBEsol+U single point (10 atoms, 336 k-points, spin-polarised): 30 s on 16 vCPUs (AMD EPYC).", "PBEsol+U search for the lowest filling of the orbitals, 2 runs (10 atoms, 12 k-points, spin-polarised, light settings): 10 s each on 4 vCPUs (AMD EPYC).", "PBEsol+U single point with band energies, 3 runs (10 atoms, 336 k-points, spin-polarised): from 43 s (bands at 19 k-points) to 75 s (bands at 259 k-points) on 16 vCPUs (AMD EPYC), summing to 2.8 min.", "HSE06 DFPT permittivity and Born charges with their ground state, unfinished (10 atoms, 128 k-points, spin-polarised): 10 h on 32 vCPUs (AMD EPYC).", "Together these used 343 vCPU-hours."]}}